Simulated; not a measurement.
{"formula": "Y2Rh12Sb7", "space_group": "P-3", "property": "relaxed structure and formation energy", "method": {"name": "r²SCAN", "program": "dft", "known_error": "On compounds other than oxides and halides in our tests, it missed measured formation enthalpies by 0.06 eV per atom and volumes by 1.6% on average. Its competing phases and elements may have used any of our builds. Put on one zero, their energies agreed within 0.13 meV per atom in nine of ten, but about one magnetic run in fifty ended in another state."}, "notes": ["A learned potential took the relaxation's first steps, and DFT finished it. No distortion of lower symmetry was looked for, except any that an order of spins or orbitals brings, so the crystal may be unstable against one.", "The values with spin–orbit coupling rest on a further run, with no atom moved. All the others leave it out.", "The hull is built from a list of measured and predicted phases of these elements, in the same method. Most of those were relaxed by a learned potential and then loosely by DFT, which in a few left the potential's cell as it was.", "In our tests the cohesive energies of 22 transition metals missed by 0.4 eV per atom on average, and a compound carries its elements' errors in proportion.", "The states at the Fermi level are averaged over about 0.1 eV.", "A label such as Rh1 counts that element's sites, in the structure's order.", "The formation energy is relative to hcp Y (ferromagnetic in r²SCAN, unlike the real metal; the moments lower that metal by about 40 meV per Y atom), fcc Rh and rhombohedral Sb.", "Our list of phases has no other structure of this formula, so none was compared."], "structure": {"cell": {"a": 10.446, "c": 4.043}, "sites": [["Y", "2d", "1/3", "2/3", 0.2564], ["Rh", "6g", 0.065, 0.444, 0.7495], ["Rh", "6g", 0.1185, 0.2644, 0.2564], ["Sb", "1a", 0, 0, 0], ["Sb", "6g", 0.1143, 0.7093, 0.7534]], "relaxed_in": "r²SCAN", "before_relaxation": {"source": "a guess, made by putting other elements into a known structure and scaling its cell", "space_group": "P-3", "cell": {"a": 10.435, "c": 4.093}, "sites": [["Y", "2d", "1/3", "2/3", 0.2539], ["Rh", "6g", 0.0625, 0.4416, 0.7491], ["Rh", "6g", 0.1201, 0.2636, 0.2564], ["Sb", "1a", 0, 0, 0], ["Sb", "6g", 0.111, 0.7095, 0.7534]]}}, "values": {"formation_energy_eV_per_atom": -0.611, "energy_above_hull_meV_per_atom": 0, "cohesive_energy_eV_per_atom": 4.96, "band_gap_eV": 0.0, "states_at_fermi_level_per_eV_per_atom": 0.74, "unenhanced_sommerfeld_coefficient_mJ_per_K2_per_mol_of_atoms": 1.75, "density_g_per_cm3": 9.84, "volume_Å3_per_atom": 18.19, "magnetic_order": "none", "formation_energy_with_spin_orbit_eV_per_atom": -0.604, "band_gap_with_spin_orbit_eV": 0.0, "states_at_fermi_level_with_spin_orbit_per_eV_per_atom": 0.73, "dimensions_of_bonding": 3, "is_polar": false, "nearest_neighbours_Å": {"Rh–Sb": 2.55, "Y–Sb": 3.24}, "neighbours": {"Y": "6 Sb (3 at 3.24 and 3 at 3.25 Å) and 12 Rh at 3.27 to 3.72 Å", "Rh1": "4 Sb at 2.55 to 2.68 Å, 5 Rh (3 at 2.98, 1 at 2.99 and 1 at 3.01 Å) and 3 Y (1 at 3.27, 1 at 3.31 and 1 at 3.72 Å)", "Rh2": "4 Sb (1 at 2.58, 2 at 2.61 and 1 at 2.62 Å), 7 Rh at 2.98 to 3.17 Å and 1 Y at 3.64 Å", "Sb1": "6 Rh at 2.61 Å", "Sb2": "7 Rh at 2.55 to 2.68 Å and 2 Y at 3.24 and 3.25 Å"}, "shortest_distances_of_other_pairs_Å": {"Sb–Sb": 3.91}, "lowest_mixture_of_other_formulas": [{"formula": "YRh6Sb4", "space_group": "P-6m2", "share_of_atoms": 0.917, "formation_energy_eV_per_atom": -0.636, "structure_is_from": "OQMD"}, {"formula": "YRh3", "space_group": "P6_3/mmc", "share_of_atoms": 0.048, "formation_energy_eV_per_atom": -0.598, "structure_is_from": "the Materials Project"}, {"formula": "Rh", "share_of_atoms": 0.036}], "energy_above_that_mixture_meV_per_atom": 0}, "notes_on_the_results": {"notes": ["No lower state came from starting with parallel or opposed spins."]}, "run_times": {"relaxation_and_ground_state": ["The learned potential PET-MAD, first guess at the structure, which DFT may not use (21 atoms): 13 s on 4 vCPUs (AMD EPYC).", "r²SCAN single point, 2 runs (21 atoms): 23 s (84 k-points, light settings) and 43 s (24 k-points, spin-polarised) on 4 vCPUs (Intel Xeon).", "r²SCAN single point, 11 runs: from 15 s (21 atoms, 84 k-points, spin-polarised, light settings) to 51 s (42 atoms, 48 k-points, spin-polarised, light settings) on 16 vCPUs (Intel Xeon), summing to 5.4 min.", "r²SCAN relaxation (21 atoms, 96 k-points, 5 steps): 31 s on 16 vCPUs (Intel Xeon).", "r²SCAN single point with band energies (21 atoms, 144 k-points, bands at 116 k-points): 57 s on 16 vCPUs (Intel Xeon).", "r²SCAN single point with density of states (21 atoms, 81 k-points, 648-point k-mesh for the density of states): 40 s on 16 vCPUs (Intel Xeon).", "r²SCAN+SOC single point with density of states (21 atoms, 81 k-points, 648-point k-mesh for the density of states): 2.3 min on 16 vCPUs (Intel Xeon).", "Together these used 2.7 vCPU-hours."]}}